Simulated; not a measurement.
{"formula": "PtAu2In4", "space_group": "P-1", "property": "Bader charges", "method": {"name": "r²SCAN, with Bader's analysis of the density", "program": "our DFT code", "known_error": "In our tests on over 100 crystals, our DFT code's and VASP's mean charges of an element differed by 0.01 e in the median, and by about 0.3 e at most, in perchlorates, where our DFT code's match a calculation with all the electrons."}, "notes": ["Sites are numbered by element in the order of the structure's list, and are given only where an element's atoms differ by 0.05 e or more.", "A Bader charge is not an oxidation state: in a salt it's usually smaller, and in an alloy it also counts how the atoms share the space.", "Our own script averages the atoms' charges, and gives any maximum of the density on a bond between two like atoms of a non-metal or metalloid to those atoms.", "Electrons between the atoms, as in an electride, count as an atom's unless the density has a maximum there.", "The values leave out spin–orbit coupling."], "values": {"mean_charges_e": {"Pt": -1.0, "Au": -0.78, "In": 0.64}, "charges_of_unlike_sites_e": {"In1": 0.53, "In2": 0.75}, "mean_basin_volumes_Å3": {"Pt": 23.6, "Au": 25.3, "In": 20.8}}, "structure": {"cell": {"a": 3.974, "b": 6.594, "c": 7.144, "alpha": 117.57, "beta": 105.65, "gamma": 91.25}, "sites": [["Pt", "1a", 0, 0, 0], ["Au", "2i", 0.2419, 0.2254, 0.4873], ["In", "2i", 0.1084, 0.7354, 0.2083], ["In", "2i", 0.3777, 0.6984, 0.7676]], "relaxed_in": "r²SCAN", "starting_structure": "a calculated one from the Alexandria database"}, "ground_state": {"method": "r²SCAN", "program": "our DFT code", "energy_above_hull_meV_per_atom": 85, "magnetic_order": "none"}, "run_times": {"this_property": ["Our DFT code, r²SCAN single point with Bader charges (7 atoms, 588 k-points): 24 s on 16 vCPUs (Intel Xeon)."]}}